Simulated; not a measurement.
{"formula": "Cs2BaHgF6", "space_group": "Fm-3m", "property": "spin–orbit splittings at the band edges", "method": {"name": "r²SCAN with spin–orbit coupling", "program": "dft", "known_error": "In our tests on 11 semiconductors with no atom heavier than tellurium, r²SCAN's split-off energies were typically 5% under the measured ones (in Carrier and Wei, arXiv:cond-mat/0403409), while its gaps are usually too narrow, and its spin splittings have had only one test against measurement (Sakano et al., arXiv:1205.3005)."}, "notes": ["The bands, and so the gap, were made self-consistent with spin–orbit coupling, with no atom moved.", "The crystal has an inversion, which with time reversal keeps every level twofold, so no band's spins are split.", "The remaining notes are on the crystal's structure and ground state.", "The gap of a halide in r²SCAN is typically 25 to 35% too narrow, by our tests.", "With spin–orbit coupling a gap in r²SCAN is usually too narrow, so it needn't be nearer the real one than the gap without."], "structure": {"cell": {"a": 9.626}, "sites": [["Cs", "8c", 0.25, 0.25, 0.25], ["Ba", "4a", 0, 0, 0], ["Hg", "4b", 0.5, 0.5, 0.5], ["F", "24e", 0.2615, 0, 0]], "relaxed_in": "r²SCAN", "starting_structure": "a calculated one from the Alexandria database"}, "values": {"r²SCAN_gap_without_the_coupling_eV": 3.89, "r²SCAN_gap_with_the_coupling_eV": 3.75, "valence_top_at": "L", "conduction_bottom_at": "Γ", "valence_spin_splitting_meV": 0, "valence_spin_splitting_coefficient_α_eV_Å": 0, "conduction_spin_splitting_meV": 0, "conduction_spin_splitting_coefficient_α_eV_Å": 0}, "ground_state": {"method": "r²SCAN", "program": "dft", "energy_above_hull_meV_per_atom": 60, "magnetic_order": "none"}, "notes_on_the_results": {"notes": ["Without the coupling, neither edge is a threefold level that lies clear of the other bands, so no split-off energy is given."]}, "run_times": {"this_property": ["r²SCAN+SOC single point with band energies (10 atoms, 4×4×4 k-mesh, with a search for the band edges over many further k-points): 12 s on 16 vCPUs (Intel Xeon)."]}}